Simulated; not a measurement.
{"formula": "BaAg2GeSe2S2", "space_group": "C2", "property": "electronic permittivity and Born charges", "method": {"name": "HSE06 perturbation theory, with the ions held, on the structure from r²SCAN+rVV10", "program": "dft", "known_error": "In our tests of HSE06 on 19 crystals without moments, the electronic permittivity was typically 2% from the measured one, and at worst 35% too low."}, "notes": ["The indices and the reflectance, at normal incidence, hold well below the gap and above the vibrations, and the polarisability is by Clausius and Mossotti's relation. A single permittivity is a mean over directions, and the single index and the reflectance follow from the mean electronic permittivity. The principal indices are listed lowest first, and the birefringence is their spread.", "Tensors have x along a and y in the plane of a and b, and a Born tensor is that of the atom at its site's listed position, with a row for each direction of the field.", "The structure's stability wasn't tested in HSE06.", "The remaining notes are on the crystal's structure and ground state.", "r²SCAN+rVV10 puts Cu's and Ag's filled d levels too high, so such a compound's gap is typically 0.6 to 1.1 eV too narrow, and can close."], "caution": "Some of these results are doubtful; see the notes after them.", "values": {"electronic_permittivity": 6.13, "refractive_index": 2.48, "principal_refractive_indices": [2.367, 2.494, 2.566], "birefringence": 0.199, "reflectance_below_the_gap": 0.18, "electronic_polarisability_Å3_per_formula_unit": 29.9, "electronic_permittivity_tensor": [[6.01, 0, -0.48], [0, 6.22, 0], [-0.48, 0, 6.18]], "born_charges_e": [{"site": "Ag", "mean": 1.09, "tensor": [[0.88, -0.04, -0.33], [-0.09, 1.32, 0.21], [-0.29, 0.06, 1.08]]}, {"site": "Ba", "mean": 2.81, "tensor": [[2.71, 0, 0.28], [0, 2.95, 0], [0.29, 0, 2.77]]}, {"site": "Ge", "mean": 2.77, "tensor": [[2.98, 0, 0], [0, 2.42, 0], [-0.06, 0, 2.9]]}, {"site": "Se", "mean": -1.86, "tensor": [[-1.8, 0.45, 0.07], [0.26, -1.91, -0.1], [0.12, -0.21, -1.86]]}, {"site": "S", "mean": -2.03, "tensor": [[-1.92, 0.01, 0.11], [-0.02, -2.1, -0.57], [0.06, -0.67, -2.06]]}]}, "structure": {"cell": {"a": 10.651, "b": 7.109, "c": 6.9, "beta": 130.51}, "sites": [["Ag", "4c", 0.1905, 0, 0.1749], ["Ba", "2a", 0, 0.4958, 0], ["Ge", "2b", 0, 0.0167, 0.5], ["Se", "4c", 0.1592, 0.8143, 0.4641], ["S", "4c", 0.16, 0.1948, 0.8474]], "relaxed_in": "r²SCAN+rVV10", "starting_structure": "a calculated one from the Open Quantum Materials Database"}, "ground_state": {"method": "r²SCAN+rVV10", "program": "dft", "energy_above_hull_meV_per_atom": 4, "magnetic_order": "none"}, "notes_on_the_results": {"notes": ["Those differ slightly, which adds to the error of any difference between the runs, and can by itself fail a check.", "The field's k-mesh was a little too coarse. So HSE06's response is corrected by two thirds of the change that r²SCAN shows from that mesh to a converged one, since HSE06's electronic permittivity changed by about that share in our tests. Uncorrected, the mean electronic permittivity is 6.02.", "Where the gap without exact exchange is narrow or closed, as it is here, HSE06's electronic permittivity can be far off."]}, "run_times": {"this_property": ["HSE06 single point (8 atoms, 45 k-points): 26 s on 16 vCPUs (Intel Xeon).", "HSE06 DFPT permittivity and Born charges with their ground state (8 atoms, 45 k-points): 11 min on 16 vCPUs (Intel Xeon).", "r²SCAN DFPT permittivity and Born charges with their ground state (8 atoms, 45 k-points): 79 s on 16 vCPUs (Intel Xeon).", "r²SCAN DFPT permittivity and Born charges with their ground state (8 atoms, 192 k-points, further k-points of its own for the field's response): 59 s on 16 vCPUs (AMD EPYC).", "Together these used 3.5 vCPU-hours."]}}